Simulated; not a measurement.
{"series": "Capture at the (-2/-3) level of v_Zn in wurtzite ZnO, alone and with a neighbouring defect", "what_changes": "the neighbour", "about": "These values are gathered from the members' own records, and the series may have further members that aren't given here. A pair of members is compared in the methods that have both. The methods disagree on it if two put it in opposite orders, each by more than any stated margin, and it's otherwise too close to tell if one is within that margin. Signs are counted likewise. A percentage is null where the mean size is within the margin. Agreement between methods doesn't show that they're right.", "quantities": [{"quantity": "the level above the valence band, in eV", "methods_and_checks": ["DFT, in supercells of 120 to 224 sites, with the screened hybrid HSE06, r²SCAN with 1/ε∞ of exact exchange (DD-r²SCAN), the middle-range hybrid HISS and plain r²SCAN. Each has its own band edges and its own curves, along the line between the two charges' minima. A small v is a vacancy. HSE06's levels passed their lab check, missing 55 measured ones, mostly in Si, Ge and GaN, by 0.13 eV on average (10% of the gap), while HISS's and r²SCAN's failed it. HSE06's differences within a host missed by 0.14 eV, nearly their own mean size, its only three in oxides were about 0.4 eV too shallow, and no gate oxide or silicon nitride was checked."], "members": [{"member": "Na_Zn–v_Zn", "note": "Its own record has further notes.", "HSE06": 1.82, "DD-r²SCAN": 2.36, "HISS": 2.41, "r²SCAN": 0.95}, {"member": "Ag_Zn–v_Zn", "note": "Its own record has further notes. It's outside the gap in r²SCAN.", "HSE06": 2.36, "DD-r²SCAN": 2.73, "HISS": 2.73, "r²SCAN": 1.61}], "agreement": {"margin": 0.03, "all methods": {"on_each_member's_sign": {"agree": 2, "disagree": 0}, "on_each_pair's_order": {"agree": 1, "disagree": 0}}, "DD-r²SCAN against HSE06": {"on_each_member's_sign": {"agree": 2, "disagree": 0}, "on_each_pair's_order": {"agree": 1, "disagree": 0}, "mean_difference": 0.455, "mean_absolute_difference_as_percent_of_the_mean_size": 21.8, "mean_absolute_difference_in_changes_between_members_as_percent_of_their_mean_size": 31.5}, "HISS against HSE06": {"on_each_member's_sign": {"agree": 2, "disagree": 0}, "on_each_pair's_order": {"agree": 1, "disagree": 0}, "mean_difference": 0.48, "mean_absolute_difference_as_percent_of_the_mean_size": 23.0, "mean_absolute_difference_in_changes_between_members_as_percent_of_their_mean_size": 40.7}, "r²SCAN against HSE06": {"on_each_member's_sign": {"agree": 2, "disagree": 0}, "on_each_pair's_order": {"agree": 1, "disagree": 0}, "mean_difference": -0.81, "mean_absolute_difference_as_percent_of_the_mean_size": 38.8, "mean_absolute_difference_in_changes_between_members_as_percent_of_their_mean_size": 22.2}}}, {"quantity": "the mean of the two charges' relaxation energies, in eV", "methods_and_checks": ["DFT, in supercells of 120 to 224 sites, with the screened hybrid HSE06, r²SCAN with 1/ε∞ of exact exchange (DD-r²SCAN), the middle-range hybrid HISS and plain r²SCAN. Each has its own band edges and its own curves, along the line between the two charges' minima. A small v is a vacancy. These missed their lab check: 20 in HSE06, mostly in GaN, were too large by 0.17 eV on average (53% of their mean), as an offset and not a factor, though changes within a host were good to 28%."], "members": [{"member": "Na_Zn–v_Zn", "note": "Its own record has further notes. r²SCAN's rests on an extended curve.", "HSE06": 1.03, "DD-r²SCAN": 1.18, "HISS": 1.35}, {"member": "Ag_Zn–v_Zn", "note": "Its own record has further notes.", "HSE06": 0.99, "DD-r²SCAN": 1.05, "HISS": 1.19, "r²SCAN": 0.71}]}, {"quantity": "the classical barrier to capturing an electron, in eV, where the level is in the gap and the curves give one under 2.5", "methods_and_checks": ["DFT, in supercells of 120 to 224 sites, with the screened hybrid HSE06, r²SCAN with 1/ε∞ of exact exchange (DD-r²SCAN), the middle-range hybrid HISS and plain r²SCAN. Each has its own band edges and its own curves, along the line between the two charges' minima. A small v is a vacancy. These missed their lab check: half of 16 in HSE06 were 0.12 to 2.3 eV where the measured activation energy is under 0.09, so a high one doesn't show that the real capture is slow."], "members": [{"member": "Na_Zn–v_Zn", "note": "Its own record has further notes.", "HSE06": 0.06, "DD-r²SCAN": 0.01, "HISS": 0.01, "r²SCAN": 0.07}, {"member": "Ag_Zn–v_Zn", "note": "Its own record has further notes.", "DD-r²SCAN": 0.06, "HISS": 0.05}]}, {"quantity": "the classical barrier to capturing a hole, in eV, where the level is in the gap and the curves give one under 2.5", "methods_and_checks": ["DFT, in supercells of 120 to 224 sites, with the screened hybrid HSE06, r²SCAN with 1/ε∞ of exact exchange (DD-r²SCAN), the middle-range hybrid HISS and plain r²SCAN. Each has its own band edges and its own curves, along the line between the two charges' minima. A small v is a vacancy. These missed their lab check: half of 16 in HSE06 were 0.12 to 2.3 eV where the measured activation energy is under 0.09, so a high one doesn't show that the real capture is slow."], "members": [{"member": "Na_Zn–v_Zn", "note": "Its own record has further notes. HSE06's is 0.2 to 0.5, by where the extension begins. DD-r²SCAN's, HISS's and r²SCAN's rest on an extended curve. In HSE06 the range of the hole's barrier includes an extension from a point at which two orbitals seem to mix, which tends to be too high."}, {"member": "Ag_Zn–v_Zn", "note": "Its own record has further notes. HSE06's and HISS's rest on an extended curve."}]}]}